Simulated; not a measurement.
{"formula": "SrYCoO4", "space_group": "I4mm", "property": "Raman spectrum", "method": {"name": "harmonic modes at Γ, from force constants and Born charges by perturbation theory in r²SCAN+U, and Raman tensors by perturbation theory in r²SCAN, with Placzek's formula for a powder's areas at 532 nm and 300 K, off resonance", "program": "The DFT code, with our own scripts for the modes, their symmetries and their areas", "known_error": "In our tests on 40 insulators, half of 110 measured Raman lines were met within 1.4%, and nine in ten within 7%; the line of largest area was the one that is measured strongest in 8 of 10 crystals (whose spectra we took from memory), and no efficiency was set against a measured one."}, "notes": ["Strongest means of largest area. Widths aren't calculated, and a narrow line may stand taller.", "Only a few kinds of bond are examined in naming a mode's motion, so it may also stretch others.", "Stability away from Γ wasn't calculated.", "The remaining notes are on the crystal's structure and ground state.", "In a compound of low-spin Fe, Co or Ni without moments, the gap in r²SCAN+U can be too wide as well as too narrow."], "caution": "Some of these results are doubtful; see the notes after them.", "structure": {"cell": {"a": 3.73, "c": 11.929}, "sites": [["Sr", "2a", 0, 0, 0], ["Y", "2a", 0, 0, 0.28], ["Co", "2a", 0, 0, 0.6398], ["O", "2a", 0, 0, 0.4699], ["O", "2a", 0, 0, 0.8018], ["O", "4b", 0, 0.5, 0.1554]], "relaxed_in": "r²SCAN+U (U = 2.3 eV on Co)", "starting_structure": "a calculated one from the Materials Project"}, "values": {"lines_allowed_by_symmetry": 12, "strongest_line_cm-1": 356, "strongest_line_percent_of_area": 51, "strongest_line_efficiency_1e-9_per_cm_per_sr": 4800, "total_efficiency_1e-9_per_cm_per_sr": 9400, "lines": [{"frequency_cm-1": 111, "symmetry": "E", "area_percent_of_strongest": 3, "kinetic_energy_and_motion": "Y 63%, Sr 16%, O 15%"}, {"frequency_cm-1": 157, "symmetry": "E", "area_percent_of_strongest": "<1", "kinetic_energy_and_motion": "Sr 53%, O 27%, Co 19%"}, {"frequency_cm-1": 231, "symmetry": "A1", "area_percent_of_strongest": 16, "kinetic_energy_and_motion": "Sr 51%, Co 38%"}, {"frequency_cm-1": 276, "symmetry": "A1", "area_percent_of_strongest": 19, "kinetic_energy_and_motion": "Y 65%, Sr 19%"}, {"frequency_cm-1": 294, "symmetry": "E", "area_percent_of_strongest": "<1", "kinetic_energy_and_motion": "O 98%"}, {"frequency_cm-1": 318, "symmetry": "E", "area_percent_of_strongest": "<1", "kinetic_energy_and_motion": "O 82%"}, {"frequency_cm-1": 356, "symmetry": "B1", "area_percent_of_strongest": 100, "kinetic_energy_and_motion": "O 100%"}, {"frequency_cm-1": 386, "symmetry": "E", "area_percent_of_strongest": 11, "kinetic_energy_and_motion": "O 69%, Co 31%"}, {"frequency_cm-1": 393, "symmetry": "A1", "area_percent_of_strongest": 25, "kinetic_energy_and_motion": "O 71%, Co 24%; stretches Co–O"}, {"frequency_cm-1": 487, "symmetry": "A1", "area_percent_of_strongest": 11, "kinetic_energy_and_motion": "O 98%"}, {"frequency_cm-1": 579, "symmetry": "A1", "area_percent_of_strongest": 9, "kinetic_energy_and_motion": "O 99%; stretches Co–O"}, {"frequency_cm-1": 662, "symmetry": "E", "area_percent_of_strongest": "<1", "kinetic_energy_and_motion": "O 86%; stretches Co–O"}], "optical_modes_by_where_symmetry_allows_them": {"Raman": "B1", "Raman and infrared": "5A1 + 6E"}, "mean_electronic_permittivity": 5.28}, "ground_state": {"method": "r²SCAN+U", "program": "dft", "energy_above_hull_meV_per_atom": 54, "magnetic_order": "none"}, "notes_on_the_results": {"notes": ["In the vibration at 356 cm⁻¹, with the largest move of an atom taken as 0.1 Å, the first-order changes of length include −0.06 to +0.06 Å for Y–O (2.27 to 2.65 Å long, and changing most at 2.38) and −0.07 to +0.07 Å for Sr–O (2.36 to 2.66 Å long, and changing most at 2.63).", "For the three strongest lines, the sites with at least 15% of the kinetic energy are: O3 (100%) in the B1 line at 356 cm⁻¹; O1 (36%), O3 (30%) and Co (24%) in the A1 line at 393 cm⁻¹; Y (65%) and Sr (19%) in the A1 line at 276 cm⁻¹. An element's sites are numbered in the structure's order.", "With a least direct gap of only 1.18 eV in r²SCAN, the Raman strengths are rough, and in our test a gap of 1.2 eV gave ZnO the wrong strongest line. They grow fast as a gap narrows, so any error in the gap shows in them, and a laser of 2.33 eV that is near the real gap, or above it, gives other strengths, by resonance.", "Polar modes are given at their transverse frequencies, with only the Raman area that is scattered within about 15 cm⁻¹ of those. Their longitudinal and oblique waves scatter at other frequencies, up to 762 cm⁻¹, and are left out of the lines, the total and the shares."]}, "run_times": {"this_property": ["r²SCAN+U DFPT Γ-point phonons, permittivity and Born charges with their ground state (7 atoms, 200 k-points, 11×11×11 k-mesh for the density and further k-points of its own for the field's response): 79 s on 16 vCPUs (Intel Xeon).", "r²SCAN DFPT Raman tensors and χ⁽²⁾ with their ground state (7 atoms, 6×6×6 k-mesh, 13×13×13 k-mesh for the density and further k-points of its own for the field's response): 2.9 min on 16 vCPUs (Intel Xeon).", "r²SCAN single point, 2 runs (7 atoms): 8 s (100 k-points) and 12 s (512 k-points) on 4 vCPUs (AMD EPYC).", "r²SCAN single point with band energies, 2 runs (7 atoms, 512 k-points): 13 s (bands at 10 k-points) and 27 s (bands at 153 k-points) on 4 vCPUs (Intel Xeon).", "Together these used 71 vCPU-minutes."]}}